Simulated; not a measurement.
{"formula": "Li2Sn", "space_group": "Cmcm", "property": "optical response and colour of a metal", "method": {"name": "r²SCAN", "program": "dft", "known_error": "In our tests on 21 metals, its reflectance near 633 nm missed the measured one by 4 percentage points in the median, but by 19 to 28 in copper, TiN and AuAl₂, and in an earlier test by 38 in VN."}, "notes": ["The spectrum is that of independent particles, without local fields or spin–orbit coupling. The free electrons' damping isn't calculated, but taken as 0.1 eV. The transitions between bands are smeared by 0.1 eV, and their lifetimes, which would smooth peaks and dips, are left out.", "A reflectance is a flat surface's at normal incidence, and the colour is that of its mirror reflection in daylight. They and ε are means over polarisations. The film is free-standing and has that mean ε, and the sunlight is AM1.5G. The sphere is far smaller than the wavelength, and a value for a range is a mean over photon energy. The dip is the lowest clear local minimum from 390 to 750 nm, and its place is only rough.", "The lowest plasmon is taken as the first energy at which ε₁ rises through zero with an ε₂ under 2, or under 5 if that zero is sharp. The strongest peak of energy loss can lie far higher. Over 8 eV ε₁ often grazes zero, so the plasmon can be many eV wide, and another zero could have counted. Its energy hasn't been tested against measurement."], "values": {"unscreened_plasma_energy_of_free_electrons_eV": 3.91, "least_unscreened_plasma_energy_over_polarisations_eV": 0.97, "polarisation_of_plasmon_and_onset": "along c", "lowest_plasmon_eV": 12.66, "interband_onset_eV": null, "reflectance_percent": {"450 nm": 56, "550 nm": 60, "633 nm": 56, "650 nm": 55}, "permittivity_at_633_nm": {"ε1": 5.3, "ε2": 21}, "dip_in_reflectance": {"wavelength_nm": 430, "reflectance_percent": 55}, "interband_ε2": {"0.5 eV": 20, "0.75 eV": 21, "1 eV": 19, "1.25 eV": 18, "1.5 eV": 16, "2 eV": 21, "3 eV": 17, "5 eV": 4.2}, "colour_CIELAB": {"L*": 81, "a*": -3, "b*": 2, "C*": 4}, "sunlight_absorbed_by_an_opaque_piece_percent": 45, "daylight_through_a_10_nm_film_percent": 22, "width_of_hyperbolic_range_eV": 0.47, "absorption_of_a_small_sphere_in_water_um2_per_um3": {"400 to 700 nm": 11, "700 to 1350 nm": 3.3}, "mean_interband_ε2_from_800_to_2500_nm": 19}, "structure": {"cell": {"a": 9.019, "b": 5.079, "c": 4.884}, "sites": [["Li", "8g", 0.17, 0.1865, 0.25], ["Sn", "4c", 0, 0.6938, 0.25]], "relaxed_in": "r²SCAN", "starting_structure": "a calculated one from the Open Quantum Materials Database"}, "ground_state": {"method": "r²SCAN", "program": "dft", "energy_above_hull_meV_per_atom": 6, "magnetic_order": "none"}, "notes_on_the_results": {"notes": ["The free electrons' plasma energy is 3.91 eV (1.0 along a, 3.5 along b and 5.7 along c). The plasmon is given for light polarised along c, where the crystal conducts best. With the transitions between bands, the lowest plasmon lies at 12.66 eV, where that polarisation's ε₁ rises through zero and ε₂, with the free electrons' part, is 0.25.", "Up to 8 eV, the mean ε₂ of the transitions between bands has a local peak of 21 at 2.0 eV. For light polarised along c, the ε₂ of the transitions between bands is already over 1 at 0.3 eV, the lowest energy that is looked at, so no onset is given. A clear window, in which it stays under 1 just above the plasmon, is looked for only where the plasmon lies under 5 eV.", "At 633 nm, by axis, ε is 21 + 6.0i along a, 3.5 + 37i along b and −8.2 + 21i along c. Depending on the polarisation, it reflects 42% along a, 62% along b and 63% along c, a contrast of 21 points.", "The absorption of a small sphere of it in water has no strong, clear peak between 0.5 and 5 eV, but rises to 123 μm² per μm³ by 5 eV. The sphere's plasmon needs ε₁ near −3.5 and a small ε₂.", "From 0.3 eV, the lowest energy that is looked at, to 0.77 eV the crystal is hyperbolic: ε₁ is negative for one polarisation and positive for another, and in both larger in size than ε₂. The loss matters least at 0.32 eV, where ε is 6.0 + 2.7i along a, −69 + 35i along b and −223 + 173i along c. Its upper end is set by the negative ε₁, and just beyond it ε is −38 + 38i along c."]}, "run_times": {"this_property": ["r²SCAN single point with independent-particle optics (6 atoms, 560 k-points, 280-point k-mesh for the optics, 55 bands, k·p interpolation between the k-points): 60 s on 4 vCPUs (Intel Xeon)."]}}